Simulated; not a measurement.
{"step": "MoCl5* → MoCl4* + Cl*", "covered_by": "CH3*, 8 in the cell, or 6.5 a nm²", "face": "tetragonal MoSi₂(112)", "about": "Part of a network of reactions for the thermal atomic layer deposition of MoSi2 on itself. The slab was cut from the crystal at rev-vdW-DF2's lattice (a = 3.215, c = 7.867 Å), and is 8.3 Å thick, with its lowest 57% of atoms held and Si outermost. In rev-vdW-DF2 it had the lowest surface energy of 19 endings of 9 low-index faces that aren't polar, each in its smallest cell, at chemical potentials midway between those of the film's equilibria with its two neighbouring solids. In rev-vdW-DF2's tests of this slab with Cl, CO and an adatom, a finer k-mesh than the energies' moved an energy of adsorption by up to 0.02 eV (1.8%), a wider cell (where the site was the same) by 0.03 eV (2.3%), and more held layers by 0.09 eV (7.4%), where the percentages are of those energies' mean size. Its outer atoms shift off their symmetric places, in patterns that lie within 0.02 eV a cell of one another. The film is taken to be this form of the crystal, though it may grow in another, or be amorphous.", "method": "Plane-wave PAW DFT in our DFT code. rev-vdW-DF2 made the structures and vibrations, from starts that learned potentials proposed, and r²SCAN+rVV10, optB88-vdW and RPBE are single points on those structures. optB88-vdW is close kin to rev-vdW-DF2, so their agreement shows little. RPBE has no dispersion, so it binds large fragments too weakly, to the slab and to each other. A star marks what is adsorbed. Energies are electronic, with no zero-point energy unless they say so. PET-MAD ran with D3 dispersion. The slab is Mo24Si60, with its lowest 48 atoms held, in a cell of 1.24 nm² by 30 Å, with a dipole correction. Its k-mesh is 2×2 shifted for structures and 3×3 for energies, which are extrapolated from a Gaussian smearing of 0.2 eV. Each energy had a search for lower electronic states. rev-vdW-DF2's also tested for a magnet, and the other methods have spin only where it found one. In a bond or a structure the slab's atoms are marked (s) and the layer's (l), and z is from the slab's highest atom under the layer alone. Atoms count as bonded within 1.22 times the sum of their covalent radii plus 0.1 Å, and hollows of different stacking aren't told apart. Wavenumbers are with the slab held still, so by the reduced mass the stretch of a bond to one of its atoms is too low, by up to about half where that atom is much the lighter. The layer is held still too, so the stretch of a heavy atom's bond to one of its light atoms can be several times too low. The layer's copies are spectators, and whatever the equation names is added to them. Every structure has that same count, which stay whole on the slab but are arranged anew, and its energy is taken against the layer alone, as its own search arranged it, which needn't be the lowest way. What is added can squeeze the spectators into the rest of a small cell, which can cost more than on a wide face at this coverage. Only a metal atom that is added, bare or in a complex, may bond to spectators, and not if one of its ligands is their like. Any other bond to one counts as another species, and so as another step. Whether such a layer would form, or last at a process's temperature, isn't tested here. Each reactant and product is at its lowest found, in a cell of its own with the whole layer. But MoCl5* was sought by landing the free molecule, so a lower form may lie behind a barrier. A path may pass through such a form, and the values still count from the given one.", "the_layer_alone_in_rev-vdW-DF2": {"copies_by_their_bonds": {"C to 1 Si": 7, "C to 1 Mo and 1 Si; H to 1 Mo": 1}, "it_rebuilds_the_face": "It moves atoms of the slab by up to about 1.2 Å."}, "search": "The learned potential PET-MAD began 18 scans and 40 guesses with the bonds half made, tried tops in 80 further arrangements of the spectators, and refined the lowest. DFT tried 3 of its lowest paths, and a lower one may exist. Moves between sites, of the spectators too, are taken to be faster than the step.", "known_errors": ["Against 15 barriers of small molecules on Ru, Rh, Ir and NiAl, derived from measurements (three are those of functionals that match molecular beams, one of them RPBE), the mean absolute error was 0.41 eV (46% of the mean size) in rev-vdW-DF2, 0.50 (55%) in r²SCAN+rVV10, 0.35 (39%) in optB88-vdW and 0.16 (18%) in RPBE. On average rev-vdW-DF2 put the 7 from the gas 0.56 eV (77%) too low, the 5 splittings on the surface 0.29 eV (31%) too low and the 3 recombinations 0.28 eV (22%) too high. In rev-vdW-DF2, 29 differences between them of over 0.2 eV (0.87 on average) were 58% off, and 86% had the right sign. So rev-vdW-DF2 missed our pass mark (0.2 eV and 25%, with differences under 50% off and 85% right in sign). RPBE met it. Trends between faces are barely tested. No measured case had a halogen, a precursor or a large ligand, or was on Mo or a silicide.", "In all 26 whole reactions that were checked against tabulated enthalpies (of metal halides, carbonyls and RuO₄), all four methods put the way from the gaseous precursor to the film too far uphill, by a mean 1.6 to 1.9 eV a molecule (47% to 57% of the mean size). Their spread doesn't show this error, and how it's shared among the steps is unknown.", "That check is of clean faces. Among spectators only two values were checked, water's binding among O on Ru and CO's barrier to burning among O on Rh (with 0.44 of a layer, against the measured 0.5), and the mean absolute error was 0.18 eV (20% of the mean size) in rev-vdW-DF2, 0.33 (37%) in r²SCAN+rVV10, 0.18 (21%) in optB88-vdW and 0.27 (30%) in RPBE. These are too few for a pass.", "A lower arrangement may exist. A fragment that is no step's reactant has seldom had such a start.", "Of 161 random states and tops on covered faces, a search twice as long from another seed found one lower by over 0.1 eV for 29 (18%), by 1.12 eV at most, and only a higher one for 25. It found one for 1 of the 2 that had none.", "In 14 random cases with no spin in the narrower cells, VASP's r²SCAN+rVV10 gave the saddles' heights over their two ends within 0.008 eV of this program's on average (1.0% of their mean size), and 0.04 eV at worst."], "outcome": "The top is a saddle that was converged on DFT's forces, with a negative curvature along its mode. DFT relaxations from its two sides gave the structures before and after it. Those could stop at 0.05 eV/Å, so either may be a shelf and no true minimum.", "top_above_the_reactants_eV": {"covered": {"rev-vdW-DF2": 0.59, "r²SCAN+rVV10": 0.61, "optB88-vdW": 0.5, "RPBE": 0.73, "range": "0.23 eV, 38% of their mean size (0.11 eV without RPBE)"}, "clean": {"rev-vdW-DF2": 0.09, "r²SCAN+rVV10": -0.04, "optB88-vdW": 0.01, "RPBE": -0.14}}, "top_above_the_free_molecule_eV": {"covered": {"rev-vdW-DF2": -0.69, "r²SCAN+rVV10": -1.08, "optB88-vdW": -0.95, "RPBE": 0.57, "range": "1.65 eV, 201% of their mean size (0.39 eV without RPBE)", "signs": "differ, but only by RPBE's"}, "clean": {"rev-vdW-DF2": -3.4, "r²SCAN+rVV10": -3.79, "optB88-vdW": -3.44, "RPBE": -2.05}}, "rise_of_the_top_from_the_clean_face_eV": {"rev-vdW-DF2": 2.71, "r²SCAN+rVV10": 2.71, "optB88-vdW": 2.49, "RPBE": 2.62, "range": "0.22 eV, 8% of their mean size (0.22 eV without RPBE)", "signs": "agree"}, "rates": {"about": "By transition-state theory, at kT/h over the highest in free energy of the top and the two sides, with no tunnelling, diffusion or count of equivalent paths. Where two fragments meet, a constant is per site, and is to be multiplied by both coverages. The adsorbate's atoms vibrate harmonically on a rigid slab, with imaginary modes and those under 50 cm⁻¹ raised to that, which understates the entropy of what is loosely bound. They leave out the layer's own vibrations and the entropy of its arrangements. The products apart have no energy here, so no rise to them is counted.", "°C": [200, 300, 400], "forward": {"rev-vdW-DF2_zero_point_change_to_the_top_eV": -0.01, "rev-vdW-DF2_prefactor_over_the_top_at_300_°C_per_s": "4.0e+12", "log10_rate_constant_per_s": {"rev-vdW-DF2": [6.4, 7.5, 8.3], "r²SCAN+rVV10": [6.2, 7.4, 8.2], "optB88-vdW": [7.4, 8.4, 9.0], "RPBE": [4.9, 6.3, 7.2], "range": [2.5, 2.1, 1.8], "range_without_RPBE": [1.2, 1.0, 0.8]}}, "from_the_gas": {"about": "Of an ideal gas that is trapped at every collision, and then either leaves or takes this step, on 15 sites a nm². It assumes a free way to where the path begins, which may be a ready hole in the layer, so the real chance may be orders of magnitude lower.", "collisions_per_site_and_s_at_10_Pa": [4900.0, 4400.0, 4100.0], "log10_chance_per_collision_if_the_way_in_is_free": {"rev-vdW-DF2": [0.0, 0.0, -0.1], "r²SCAN+rVV10": [0.0, 0.0, 0.0], "optB88-vdW": [0.0, 0.0, 0.0], "RPBE": [-10.9, -9.6, -8.7], "range": [10.9, 9.6, 8.7], "range_without_RPBE": [0.0, 0.0, 0.1]}}}, "in_rev-vdW-DF2": {"apart": {"MoCl5*": "no bond to the slab", "MoCl4*": "Mo to 1 Mo and 2 Si; Cl to 1 Si (×2)"}, "along_the_path": {"before": {"eV_against_the_top_on_the_structures_mesh": -0.5, "parting_Mo1–Cl3_Å": 2.45, "bonded": "no bond to the slab"}, "top": {"eV_against_the_top_on_the_structures_mesh": 0.0, "parting_Mo1–Cl3_Å": 2.99, "bonded": "Cl to 1 Si"}, "after": {"eV_against_the_top_on_the_structures_mesh": -0.36, "parting_Mo1–Cl3_Å": 4.61, "bonded": "Cl to 1 Mo and 1 Si"}}, "at_the_top": {"bonds_to_the_slab_Å": {"Cl3–Si(s)": [2.63]}, "own_bonds_Å": {"Mo1–Cl2": 2.27, "Mo1–Cl4": 2.26, "Mo1–Cl5": 2.27, "Mo1–Cl6": 2.25}, "bader_charge_e": -0.71, "bader_charges_e": {"Mo1": 1.71, "Cl2": -0.47, "Cl3": -0.62, "Cl4": -0.46, "Cl5": -0.43, "Cl6": -0.44}, "work_function_eV": {"the_layer_alone": 4.03, "with_it": 5.12}, "moment_of_the_cell_μB": 2.02, "wavenumbers_cm-1": "97i 21 31 39 44 61 67 94 103 116 132 136 138 141 349 379 410 416", "to_the_nearest_spectators_Å": ["Cl6–H(l) 2.54", "Cl4–H(l) 2.61", "Cl3–H(l) 2.79"], "structure_Å": "Mo1 0.00 0.00 4.26; Cl2 -0.83 1.90 3.35; Cl3 0.58 -0.57 1.38; Cl4 2.19 -0.50 4.46; Cl5 -0.27 0.68 6.41; Cl6 -1.45 -1.71 4.38; Si(s) 0.49 0.83 -0.85; H(l) -1.18 -2.88 2.14; H(l) 3.55 -0.74 2.25; H(l) 2.40 -2.58 2.02"}}, "notes": ["MoCl5* is bound differently on the clean face (Mo to 2 Mo and 2 Si; Cl to 1 Si (×4)), so the two faces' values are of unlike states.", "The two faces' tops are bound in unlike ways, so their difference includes a change of path.", "Where a top lies below the reactants or the products, the barrier is only the rise to the higher of those."], "doubts": ["The barrier to getting through the layer from the gas has no estimate here, and may be what limits this step.", "Some of these results are doubtful; see the notes after them."], "notes_on_the_results": {"doubts": ["MoCl5*, with the layer, moves an atom of the slab by about 1.29 Å, so it doesn't simply lie on the face as that was cut.", "MoCl5* has no bond to the surface, but a Bader charge of -0.66 e in rev-vdW-DF2. The energy of such a transfer of charge depends on the cell's area, and these functionals tend to overstate it.", "On PET-MAD 13 of 112 starts of MoCl5* broke up, so it may split where it reaches the slab, as most of those starts put it in a ready hole in the layer. Its state is only the lowest that stayed whole.", "In rev-vdW-DF2 2 of 5 starts of MoCl5* on the clean face didn't stay as they were. The lowest of those became MoCl* + 4 Cl*, 2.13 eV below the given state, which may be short-lived.", "MoCl4*, with the layer, moves an atom of the slab by about 1.5 Å, so it doesn't simply lie on the face as that was cut.", "On PET-MAD 25 of 112 starts of MoCl4* on the clean face broke up, so it may split as it lands. Its state is only the lowest that stayed whole.", "The top, with the layer, moves an atom of the slab by about 1.53 Å, so it doesn't simply lie on the face as that was cut."]}, "run_times": ["a search for a fragment's layers with the learned potential PET-MAD (156 atoms): 6,639 s on 16 vCPUs (AMD EPYC).", "anneals by molecular dynamics, and relaxations with a learned potential, and not DFT (116 atoms): 93 s on one shared H100.", "relaxations with a learned potential, and not DFT (116 atoms): 1 s on one shared H100.", "rev-vdW-DF2 relaxation of a slab in our DFT code, 5 runs (116 atoms): 142 to 586 s each on 16 vCPUs (AMD EPYC, Intel Xeon).", "rev-vdW-DF2 single point on a slab in our DFT code, with a search for lower electronic states, 3 runs (116 atoms): 71 to 711 s each on 16 vCPUs (AMD EPYC, Intel Xeon).", "a search for a fragment's poses with the learned potential PET-MAD (90 atoms): 1,091 s on 16 vCPUs (AMD EPYC).", "a search for a step's saddles with the learned potential PET-MAD, 2 runs (90 to 122 atoms): 1,444 to 2,233 s each on 16 vCPUs (AMD EPYC).", "a search for a fragment's poses among spectators with the learned potential PET-MAD (122 atoms): 3,109 s on 16 vCPUs (Intel Xeon).", "rev-vdW-DF2 search for a saddle and its ends in our DFT code, with the learned potential PET-MAD choosing the steps (122 atoms): 1,274 s on 16 vCPUs (AMD EPYC).", "r²SCAN+rVV10 single point on a slab in our DFT code, with a search for lower electronic states (116 atoms): 89 s on 16 vCPUs (AMD EPYC).", "optB88-vdW single point on a slab in our DFT code, with a search for lower electronic states (116 atoms): 77 s on 16 vCPUs (Intel Xeon).", "RPBE single point on a slab in our DFT code, with a search for lower electronic states (116 atoms): 62 s on 16 vCPUs (AMD EPYC).", "rev-vdW-DF2 single point on a slab in our DFT code, with a search for lower electronic states (122 atoms): 207 s on 32 vCPUs (AMD EPYC).", "r²SCAN+rVV10 single point on a slab in our DFT code, with a search for lower electronic states (122 atoms): 315 s on 32 vCPUs (AMD EPYC).", "optB88-vdW single point on a slab in our DFT code, with a search for lower electronic states (122 atoms): 162 s on 32 vCPUs (AMD EPYC).", "RPBE single point on a slab in our DFT code, with a search for lower electronic states (122 atoms): 139 s on 32 vCPUs (AMD EPYC).", "rev-vdW-DF2 force constants of an adsorbate by finite differences in our DFT code (122 atoms): 2,402 s on 16 vCPUs (Intel Xeon)."]}